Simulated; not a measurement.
{"formula": "Ir2ZnB2", "space_group": "I4/mmm", "property": "electron–phonon coupling and superconductivity", "method": {"name": "Harmonic phonons and their coupling to the electrons by linear response in r²SCAN, without spin–orbit coupling, and then the isotropic Eliashberg equations, with an assumed μ* of 0.13, the conventional value (arXiv:cond-mat/9604124), which we take at the phonons' root mean square energy", "program": "dft", "known_error": "In our tests on 39 superconductors it gave 0.3 to 5.5 times the measured transition temperature, and typically 1.3 times, on 20 its λ was typically 1.5 times the value inferred from experiment, and a few metals that hardly superconduct, or don't, got transitions of up to 12 K."}, "notes": ["The mesh of phonons stands for a supercell 12 Å wide. The electrons' smearing of 0.4 eV, with which the phonons were calculated, can hide a weak charge-density wave. For the sums over the Fermi surface, the phonons and their coupling were interpolated onto a much denser mesh.", "Spin–orbit coupling is left out, which may matter with Ir.", "A transition temperature of zero means that none was found down to 0.1 K."], "caution": "Some of these results are doubtful; see the notes after them.", "values": {"electron_phonon_coupling_lambda": 0.11, "lambda_by_the_element_that_moves": {"Ir": 0.08, "Zn": 0.01, "B": 0.03}, "three_lowest_branches_share_of_lambda_percent": 42, "most_strongly_coupled_share_of_the_zone_that_gives_half_of_lambda_percent": 14, "superconducting_temperature_K": 0.0, "superconducting_temperature_at_other_mu_star_K": {"0.10": 0, "0.16": 0}, "superconducting_temperature_anisotropic_K": 0.0, "sommerfeld_coefficient_with_phonon_enhancement_mJ_per_K2_per_mol_of_formula_units": 1.6, "states_of_both_spins_at_fermi_level_per_eV_per_atom": 0.12, "plasma_energy_eV": 2.9, "root_mean_square_fermi_speed_1e6_m_per_s": 0.54, "coupling_weighted_logarithmic_mean_phonon_energy_meV": 19, "coupling_weighted_root_mean_square_phonon_energy_meV": 39, "lambda_times_mean_square_phonon_energy_meV2": 170, "phonon_energy_below_which_half_of_lambda_lies_meV": 16, "highest_phonon_energy_meV": 91}, "structure": {"cell": {"a": 2.967, "c": 12.607}, "sites": [["Ir", "4e", 0, 0, 0.3729], ["Zn", "2a", 0, 0, 0], ["B", "4d", 0, 0.5, 0.25]], "relaxed_in": "r²SCAN", "starting_structure": "a measured one from the Crystallography Open Database"}, "ground_state": {"method": "r²SCAN", "program": "dft", "energy_above_hull_meV_per_atom": 0, "magnetic_order": "none"}, "notes_on_the_results": {"notes": ["The density of states is averaged over much less than 0.1 eV, and a mean over that range differs from it.", "With an eighth of the points on the mesh for the Fermi surface, λ comes out within 1%. The full mesh's density of states is within 3% of the converged one. The phonons' own mesh wasn't refined. The phonons were calculated directly at none of the wavevectors that would double the primitive cell, so an instability there could be missed."]}, "run_times": {"this_property": ["r²SCAN single point, 2 runs (5 atoms): 5 s (243 k-points) and 6 s (1,600 k-points) on 4 vCPUs (Intel Xeon).", "r²SCAN relaxation (5 atoms, 675 k-points, 4 steps): 7 s on 4 vCPUs (Intel Xeon).", "r²SCAN DFPT electron–phonon coupling with its ground state, Boltzmann resistivity and Eliashberg equations (5 atoms, 675 k-points, 25-point q-mesh, 12,800-point fine k- and q-mesh): 13 min on 16 vCPUs (AMD EPYC).", "Together these used 3.6 vCPU-hours."]}}